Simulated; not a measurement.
{"formula": "CuMoTeO6", "space_group": "P-42_1m", "property": "relaxed structure and formation energy", "method": {"name": "r²SCAN+rVV10", "program": "dft", "known_error": "On layered crystals in our tests, it missed measured formation enthalpies by 0.08 eV per atom and volumes by 1.9% on average. Its competing phases and elements may have used any of our builds. Put on one zero, their energies agreed within 0.13 meV per atom in nine of ten, but about one magnetic run in fifty ended in another state."}, "notes": ["A learned potential took the relaxation's first steps, and DFT finished it. No distortion of lower symmetry was looked for, except any that an order of spins or orbitals brings, so the crystal may be unstable against one.", "The values with spin–orbit coupling rest on a further run, with no atom moved and the spins started along c. All the others leave it out.", "The hull is built from a list of measured and predicted phases of these elements, in the same method. Most of those were relaxed by a learned potential and then loosely by DFT, which in a few left the potential's cell as it was.", "In our tests the cohesive energies of 22 transition metals missed by 0.4 eV per atom on average, and a compound carries its elements' errors in proportion.", "A label such as O1 counts that element's sites, in the structure's order.", "The formation energy is relative to fcc Cu, bcc Mo, trigonal Te and O₂ molecules.", "Our list of phases has no other structure of this formula, so none was compared.", "r²SCAN binds monovalent Cu in oxides too weakly against divalent Cu and the metal, by about 0.1 eV for each Cu atom in our test against measurement. So it makes Cu₂O unstable against CuO and Cu, though the real one is stable.", "Without a U, the gap in r²SCAN+rVV10 of a compound with moments on an open d shell can be several times too narrow.", "r²SCAN+rVV10 can choose the wrong magnetic order, or give one to a crystal that really has none."], "caution": "Some of these results are doubtful; see the notes after them.", "values": {"formation_energy_eV_per_atom": -1.436, "energy_above_hull_meV_per_atom": 64, "cohesive_energy_eV_per_atom": 4.74, "band_gap_eV": 0.67, "gap_is_direct": false, "least_direct_gap_eV": 0.77, "density_g_per_cm3": 5.51, "volume_Å3_per_atom": 12.82, "magnetic_order": "ferromagnetic", "kind_of_order_is_decided_in_this_method": false, "net_moment_μB_per_formula_unit": 1.0, "formation_energy_with_spin_orbit_eV_per_atom": -1.429, "band_gap_with_spin_orbit_eV": 0.63, "dimensions_of_bonding": 2, "is_polar": false, "nearest_neighbours_Å": {"Mo–O": 1.71, "Te–O": 1.92, "Cu–O": 2.03}, "neighbours": {"Cu": "8 O (4 at 2.03 and 4 at 2.58 Å)", "Mo": "4 O (2 at 1.71 and 2 at 1.84 Å) [MoO₄ tetrahedron, angles 108 to 118°]", "Te": "4 O (2 at 1.92 and 2 at 2.07 Å)", "O1": "1 Mo at 1.71 Å", "O2": "1 Mo at 1.84 Å, 1 Te at 2.07 Å (Mo–O–Te 141°) and 2 Cu at 2.58 Å", "O3": "1 Te at 1.92 Å and 2 Cu at 2.03 Å"}, "shortest_distances_of_other_pairs_Å": {"Cu–Cu": 3.63, "Cu–Mo": 3.78}, "lowest_mixture_of_other_formulas": [{"formula": "CuMoO4", "space_group": "P-1", "share_of_atoms": 0.667, "formation_energy_eV_per_atom": -1.69, "structure_is_from": "the Materials Project"}, {"formula": "TeO2", "space_group": "P4_32_12", "share_of_atoms": 0.333, "formation_energy_eV_per_atom": -1.121, "structure_is_from": "the Materials Project"}], "energy_above_that_mixture_meV_per_atom": 64}, "structure": {"cell": {"a": 5.132, "c": 8.762}, "sites": [["Cu", "2a", 0, 0, 0], ["Mo", "2c", 0, 0.5, 0.3166], ["Te", "2c", 0, 0.5, 0.7584], ["O", "4e", 0.191, 0.691, 0.4317], ["O", "4e", 0.2827, 0.7827, 0.792], ["O", "4e", 0.3032, 0.8032, 0.0948]], "relaxed_in": "r²SCAN+rVV10", "before_relaxation": {"source": "a calculated one from the Open Quantum Materials Database", "space_group": "P-42_1m", "cell": {"a": 5.142, "c": 8.684}, "sites": [["Cu", "2a", 0, 0, 0], ["Mo", "2c", 0, 0.5, 0.3182], ["Te", "2c", 0, 0.5, 0.754], ["O", "4e", 0.1943, 0.6943, 0.4356], ["O", "4e", 0.2822, 0.7822, 0.7919], ["O", "4e", 0.3009, 0.8009, 0.0971]]}}, "notes_on_the_results": {"notes": ["Through its 8 O, Cu shares edges with 4 Cu and 4 Te, and corners with 4 Mo. Through its 4 O, Mo shares corners with 4 Cu and 2 Te. Through its 4 O, Te shares edges with 4 Cu, and corners with 2 Mo.", "The strongest bonds, judged by their lengths, form layers, and the shortest contact between those is O–O at 2.90 Å.", "The magnetic order is undecided, since the lowest states are too close to rank with confidence.", "The band gap is indirect, from Z to M. Both edges of the gap belong to the minority spin. The least direct gap within one spin lies at M."]}, "run_times": {"relaxation_and_ground_state": ["The learned potential PET-MAD, first guess at the structure, which DFT may not use (18 atoms): 13 s on 4 vCPUs (AMD EPYC).", "r²SCAN+rVV10 single point, 5 runs (18 atoms): from 14 s (96 k-points, light settings) to 33 s (75 k-points, spin-polarised) on 4 vCPUs (AMD EPYC), summing to 2.1 min.", "r²SCAN+rVV10 single point, 10 runs (spin-polarised): from 9 s (18 atoms, 128 k-points, light settings) to 30 s (72 atoms, 24 k-points, light settings) on 16 vCPUs (AMD EPYC), summing to 3.2 min.", "r²SCAN+rVV10 relaxation, 4 runs (spin-polarised): from 13 s (18 atoms, 150 k-points, 2 steps) to 31 s (36 atoms, 100 k-points, 2 steps) on 16 vCPUs (AMD EPYC), summing to 85 s.", "r²SCAN+rVV10 single point with band energies, 3 runs (18 atoms, spin-polarised): from 11 s (75 k-points, bands at 19 k-points) to 30 s (200 k-points, bands at 81 k-points) on 16 vCPUs (AMD EPYC), summing to 58 s.", "r²SCAN+rVV10+SOC single point with band energies (18 atoms, 75 k-points, bands at 19 k-points): 21 s on 16 vCPUs (AMD EPYC).", "Together these used 1.7 vCPU-hours."]}}